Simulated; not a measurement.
{"formula": "Y5ScIr6", "space_group": "Cmmm", "property": "plasma frequency and Fermi velocity", "method": {"name": "r²SCAN", "program": "The DFT code and BoltzTraP2 26.3.1", "known_error": "In our tests on 28 metals, its plasma frequencies missed the measured ones by 13% in the median and were mostly too high, most of all in the magnets Fe and FeSn, at 1.7 and 2.6 times the measured."}, "notes": ["BoltzTraP2 interpolated the bands from 14224 irreducible k-points. The sums over the Fermi surface are at 300 K, without spin–orbit coupling. The plasma frequency is Drude's, unscreened. All electrons are taken to have one mean free path λ, which isn't calculated. Correlations that make electrons heavier are left out."], "structure": {"cell": {"a": 4.714, "b": 14.157, "c": 6.962}, "sites": [["Y", "2a", 0, 0, 0], ["Y", "4i", 0, 0.3336, 0], ["Y", "4j", 0, 0.3345, 0.5], ["Sc", "2d", 0, 0, 0.5], ["Ir", "4l", 0, 0.5, 0.2603], ["Ir", "8n", 0, 0.1631, 0.2553]], "relaxed_in": "r²SCAN", "starting_structure": "a calculated one from the Alexandria database"}, "values": {"plasma_frequency_eV": 5.12, "rms_fermi_velocity_1e5_m_per_s": 8.39, "resistivity_times_mean_free_path_1e-16_ohm_m2": 16.4, "lowest_plasma_frequency_eV": 4.52, "highest_plasma_frequency_eV": 6.08, "resistivity_times_mean_free_path_along_best_axis_1e-16_ohm_m2": 10.9, "resistivity_times_mean_free_path_along_worst_axis_1e-16_ohm_m2": 22.1}, "ground_state": {"method": "r²SCAN", "program": "dft", "energy_above_hull_meV_per_atom": 24, "magnetic_order": "none"}, "notes_on_the_results": {"notes": ["The plasma frequency is 6.08 eV along c, 4.60 along a and 4.52 along b, with a root mean square of 5.12. On their own k-mesh, these sums have 0.28 states per eV and atom at the Fermi level.", "The resistivity times λ is 10.9 × 10⁻¹⁶ Ω m² along c, 21.4 along a and 22.1 along b, with a harmonic mean of 16.4.", "The remaining notes are on the crystal's structure and ground state.", "The crystal's relaxation began in space group P2/m with 12 atoms in the primitive cell, and ended within 0.03 Å of the higher symmetry of space group Cmmm."]}, "run_times": {"this_property": ["r²SCAN single point with band energies, 51 runs (12 atoms, 192 k-points): from 19 s (bands at 342 k-points) to 72 s (bands at 508 k-points) on 16 vCPUs, summing to 33 min.", "BoltzTraP2, band interpolation and Boltzmann transport, 4 runs (12 atoms, 8 bands): from 7 s (103 irreducible k-points) to 19 s (1,827 irreducible k-points) on 4 vCPUs (AMD EPYC), summing to 46 s.", "BoltzTraP2, band interpolation and Boltzmann transport, 2 runs (12 atoms, 8 bands): 69 s (5,080 irreducible k-points) and 11 min (14,224 irreducible k-points) on 32 vCPUs.", "Together these used 15 vCPU-hours."]}}